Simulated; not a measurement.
{"formula": "RbTlMgCl6", "space_group": "P312", "property": "orbital make-up of the electronic states", "method": {"name": "r²SCAN+rVV10, with Löwdin's projections of the states", "program": "our DFT code", "known_error": "In our tests on 61 crystals, our DFT code and VASP agreed within 0.05 eV on a centre and 1 point on a share nine times in ten, but another choice of orbitals often changes a share by 10 to 60% of itself, and typically moves a centre by 0.1 eV, or by 0.3 for an early metal's d and 0.7 for a metal's p."}, "notes": ["Our DFT code projects the states on free atoms' orbitals, made orthogonal by Löwdin's method, and our own script averages over energy, so counts and shares are approximate.", "A shell's centre is the mean energy of the middle 80% of its filled states, over all its element's atoms, and its marks are the means around their 10% and 90% points. Its count includes its share of the bonds, so a formally empty shell has one too.", "Energies are from the valence-band top, and states are counted down to −17 eV. A shell may have gaps between its marks, so its centre is a mean and needn't be a level. Weight in a distant band can pull a mark far out, and the centre too.", "The shares of the highest filled and the lowest empty state are means over any states that are degenerate with them. Those within 0.3 eV can differ, since a flatter band nearby can outweigh that state.", "The rest of the states lies in shells that aren't named, such as most elements' outer s, or in no orbital, as between the atoms. Most metals' empty p shells aren't projected on, so their neighbours' counts and shares take in part of that weight.", "These states are calculated without spin–orbit coupling, which would split Rb 4p and Tl 6p.", "The remaining notes are on the crystal's structure and ground state.", "The gap of a halide in r²SCAN+rVV10 is typically 25 to 35% too narrow, by our tests."], "values": {"filled_shells": {"Rb 4p": {"electrons_per_atom": 6.0, "centre_eV": -8.12, "lower_mark_eV": -8.2, "upper_mark_eV": -8.1}, "Tl 6s": {"electrons_per_atom": 1.0, "centre_eV": -5.44, "lower_mark_eV": -12.5, "upper_mark_eV": -4.8}, "Tl 6p": {"electrons_per_atom": 1.3, "centre_eV": null, "lower_mark_eV": null, "upper_mark_eV": -1.7}, "Cl 3p": {"electrons_per_atom": 5.6, "centre_eV": -1.05, "lower_mark_eV": -2.7, "upper_mark_eV": -0.2}}, "shares_within_0.3_eV_of_the_valence_band_top_percent": {"Cl 3p": 98, "the rest": 2}, "shares_within_0.3_eV_of_the_conduction_band_bottom_percent": {"Cl 3p": 48, "Tl 6s": 45, "the rest": 7}, "shares_of_the_highest_filled_state_percent": {"Cl 3p": 98, "the rest": 2}, "shares_of_the_lowest_empty_state_percent": {"Cl 3p": 42, "Tl 6s": 42, "the rest": 15}}, "structure": {"cell": {"a": 6.605, "c": 7.167}, "sites": [["Rb", "1a", 0, 0, 0], ["Tl", "1d", "1/3", "2/3", 0.5], ["Mg", "1f", "2/3", "1/3", 0.5], ["Cl", "6l", 0.3764, 0.0113, 0.2952]], "relaxed_in": "r²SCAN+rVV10", "starting_structure": "a calculated one from the Alexandria database"}, "ground_state": {"method": "r²SCAN+rVV10", "program": "our DFT code", "energy_above_hull_meV_per_atom": 16, "magnetic_order": "none"}, "notes_on_the_results": {"notes": ["Part of Tl 6p lies far down, among the s bands, which pull its lower mark down to −13.6 eV, and can pull its centre too, which comes out at −6.59 eV, so neither is given as a value.", "The highest energy at which Rb 4p holds most of the states is −8.06 eV, and the next band begins 3.05 eV above that."]}, "run_times": {"this_property": ["Our DFT code, r²SCAN+rVV10 single point with density of states (9 atoms, 100 k-points, 800-point k-mesh for the density of states): 14 s on 16 vCPUs (Intel Xeon)."]}}